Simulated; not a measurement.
{"formula": "Co", "space_group": "P6/mmm", "property": "Bader charges", "method": {"name": "r²SCAN, with Bader's analysis of the density", "program": "our DFT code", "known_error": "In our tests on over 100 crystals, our DFT code's and VASP's mean charges of an element differed by 0.01 e in the median, and by about 0.3 e at most, in perchlorates, where our DFT code's match a calculation with all the electrons."}, "notes": ["A Bader charge is not an oxidation state: in a salt it's usually smaller, and in an alloy it also counts how the atoms share the space.", "Our own script averages the atoms' charges, and gives any maximum of the density on a bond between two like atoms of a non-metal or metalloid to those atoms.", "Electrons between the atoms, as in an electride, count as an atom's unless the density has a maximum there.", "The remaining notes are on the crystal's structure and ground state.", "r²SCAN can give a metal moments that are too large, or that the real one lacks, and can choose the wrong order."], "caution": "The crystal's structure or ground state is in some doubt; see the notes after the results.", "values": {"mean_charges_e": {"Co": 0.0}, "mean_basin_volumes_Å3": {"Co": 10.8}}, "structure": {"cell": {"a": 3.939, "c": 2.412}, "sites": [["Co", "1a", 0, 0, 0], ["Co", "2d", "1/3", "2/3", 0.5]], "relaxed_in": "r²SCAN", "starting_structure": "a calculated one from the Open Quantum Materials Database"}, "ground_state": {"method": "r²SCAN", "program": "our DFT code", "energy_above_hull_meV_per_atom": 102, "magnetic_order": "ferromagnetic"}, "notes_on_the_results": {"notes": ["The remaining notes are on the crystal's structure and ground state.", "The crystal lies 102 meV per atom above another structure of this formula, one from the Materials Project in space group Im-3m.", "Another structure of this formula, a measured one (COD 9010968) in space group Fm-3m, lies 96 meV per atom below the crystal."]}, "run_times": {"this_property": ["Our DFT code, r²SCAN single point with Bader charges (3 atoms, 7,803 k-points, spin-polarised): 72 s on 4 vCPUs (Intel Xeon)."]}}